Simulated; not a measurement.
{"formula": "CoNi2Ir3", "space_group": "C2/m", "property": "relaxed structure and formation energy", "method": {"name": "r²SCAN", "program": "our DFT code", "known_error": "On magnetic metals in our tests, it missed measured formation enthalpies by 0.08 eV per atom and volumes by 2% on average. Its competing phases and elements may have used any of our builds. Put on one zero, their energies agreed within 0.13 meV per atom in nine of ten, but about one magnetic run in fifty ended in another state."}, "notes": ["A learned potential took the relaxation's first steps, and DFT finished it. No distortion of lower symmetry was looked for, except any that an order of spins or orbitals brings, so the crystal may be unstable against one.", "The values with spin–orbit coupling rest on a further run, with no atom moved and the spins started along c. All the others leave it out. In our tests on six compounds, our DFT code and VASP differed by 0.01 eV per atom on average in the coupling's effect on the formation energy.", "The hull is built from a list of measured and predicted phases of these elements, in the same method. Most of those were relaxed by a learned potential and then loosely by DFT, which in a few left the potential's cell as it was.", "In our tests the cohesive energies of 22 transition metals missed by 0.4 eV per atom on average, and a compound carries its elements' errors in proportion.", "The states at the Fermi level are averaged over about 0.1 eV.", "A label such as Ir1 counts that element's sites, in the structure's order.", "The formation energy is relative to ferromagnetic fcc Co (lower in r²SCAN than its usual form), ferromagnetic fcc Ni and fcc Ir.", "Our list of phases has no other structure of this formula, so none was compared.", "r²SCAN puts the magnetic metals Cr, Fe and Co too low in energy beside many of their compounds, so one that has been made can seem unstable, most of all where that element is among its competing phases. In our tests, the formation energies of CoSb, Co₂P, Zr₂Co, HfCo₂, FeGe, FeSi and Cr₃Si lay about 0.1 to 0.2 eV per atom above measured ones, but those of Pt's alloys with Cr or Fe (CrPt₃, FePt, FePt₃ and Fe₃Pt) lay about as far below.", "r²SCAN can give a metal moments that are too large, or that the real one lacks, and can choose the wrong order."], "structure": {"cell": {"a": 11.37, "b": 2.648, "c": 5.189, "beta": 101.39}, "sites": [["Co", "2a", 0, 0, 0], ["Ni", "4i", 0.3348, 0, 0.6679], ["Ir", "2c", 0, 0, 0.5], ["Ir", "4i", 0.333, 0, 0.1663]], "relaxed_in": "r²SCAN", "before_relaxation": {"source": "a calculated one from the Alexandria database", "space_group": "C2/m", "cell": {"a": 11.409, "b": 2.674, "c": 5.219, "beta": 101.33}, "sites": [["Co", "2a", 0, 0, 0], ["Ni", "4i", 0.3355, 0, 0.669], ["Ir", "2c", 0, 0, 0.5], ["Ir", "4i", 0.3334, 0, 0.1659]]}}, "values": {"formation_energy_eV_per_atom": 0.017, "energy_above_hull_meV_per_atom": 34, "cohesive_energy_eV_per_atom": 5.88, "band_gap_eV": 0.0, "states_at_fermi_level_per_eV_per_atom": 1.01, "unenhanced_sommerfeld_coefficient_mJ_per_K2_per_mol_of_atoms": 2.38, "density_g_per_cm3": 16.33, "volume_Å3_per_atom": 12.76, "magnetic_order": "ferromagnetic", "kind_of_order_is_decided_in_this_method": true, "net_moment_μB_per_formula_unit": 4.82, "formation_energy_with_spin_orbit_eV_per_atom": 0.004, "band_gap_with_spin_orbit_eV": 0.0, "states_at_fermi_level_with_spin_orbit_per_eV_per_atom": 1.04, "dimensions_of_bonding": 3, "is_polar": false, "nearest_neighbours_Å": {"Co–Ir": 2.59, "Ni–Ir": 2.59}, "neighbours": {"Co": "6 Ir (2 at 2.59 and 4 at 2.60 Å), 4 Ni at 2.64 Å and 2 Co at 2.65 Å [cuboctahedron]", "Ni": "6 Ir (3 at 2.59 and 3 at 2.60 Å), 2 Co at 2.64 Å and 4 Ni (2 at 2.65 and 2 at 2.68 Å) [cuboctahedron]", "Ir1": "4 Ni at 2.59 Å, 2 Co at 2.59 Å and 6 Ir (2 at 2.65 and 4 at 2.66 Å) [cuboctahedron]", "Ir2": "4 Ni (1 at 2.59 and 3 at 2.60 Å), 2 Co at 2.60 Å and 6 Ir (4 at 2.65 and 2 at 2.66 Å) [cuboctahedron]"}, "lowest_mixture_of_other_formulas": [{"formula": "NiIr", "space_group": "I4_1/amd", "share_of_atoms": 0.556, "formation_energy_eV_per_atom": -0.021, "structure_is_from": "Alexandria"}, {"formula": "Co3Ni", "space_group": "P6_3/mmc", "share_of_atoms": 0.222, "formation_energy_eV_per_atom": -0.021, "structure_is_from": "the Materials Project"}, {"formula": "Ir", "share_of_atoms": 0.222}], "energy_above_that_mixture_meV_per_atom": 34}, "run_times": {"relaxation_and_ground_state": ["The learned potential PET-OMat, first guess at the structure, which DFT may not use (6 atoms): 10 s on 4 vCPUs (AMD EPYC).", "Our DFT code, r²SCAN single point, 7 runs (6 atoms): from 13 s (135 k-points, spin-polarised) to 34 s (648 k-points, spin-polarised, light settings) on 4 vCPUs (AMD EPYC), summing to 2.8 min.", "Our DFT code, r²SCAN single point, 15 runs (spin-polarised): from 13 s (12 atoms, 324 k-points, light settings) to 78 s (24 atoms, 320 k-points) on 16 vCPUs, summing to 8.1 min.", "Our DFT code, r²SCAN relaxation, 8 runs (spin-polarised): from 19 s (6 atoms, 588 k-points, 6 steps) to 2.2 min (24 atoms, 320 k-points, 4 steps) on 16 vCPUs (AMD EPYC), summing to 7.7 min.", "Our DFT code, r²SCAN single point with band energies, 2 runs (6 atoms, 1,280 k-points, spin-polarised): 22 s (bands at 404 k-points) and 22 s (bands at 403 k-points) on 16 vCPUs (AMD EPYC).", "Our DFT code, r²SCAN single point with density of states (6 atoms, 270 k-points, 2,160-point k-mesh for the density of states, spin-polarised): 10 s on 16 vCPUs (AMD EPYC).", "Our DFT code, r²SCAN+SOC single point with density of states (6 atoms, 270 k-points, 2,160-point k-mesh for the density of states): 52 s on 16 vCPUs (AMD EPYC).", "Together these used 4.9 vCPU-hours."]}}